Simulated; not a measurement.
{"formula": "SrCa2Se3", "space_group": "P-3m1", "property": "refractive index and optical absorption", "method": {"name": "r²SCAN+rVV10 by independent particles, moved to HSE06's gap, without excitons, local fields, phonons or spin–orbit coupling", "program": "dft", "known_error": "In our tests on 54 crystals with direct gaps over 1.2 eV, it missed the refractive index measured below the gap by 3% on average, while Abbe numbers were about a quarter too high, and absorption near the edge was often only half the measured."}, "notes": ["The onsets share the error of HSE06's gap. In our tests on 150 semiconductors to which it gave 1 to 4 eV, HSE06 missed the measured gap by 0.3 eV on average, and was up to about 1 eV too narrow in ionic ones.", "The remaining notes are on the crystal's structure and ground state.", "The gap in r²SCAN+rVV10 is typically 20 to 30% too narrow, by our tests."], "caution": "Some of these results are doubtful; see the notes after them.", "structure": {"cell": {"a": 4.255, "c": 10.437}, "sites": [["Sr", "1a", 0, 0, 0], ["Ca", "2d", "1/3", "2/3", 0.3388], ["Se", "1b", 0, 0, 0.5], ["Se", "2d", "1/3", "2/3", 0.8217]], "relaxed_in": "r²SCAN+rVV10", "starting_structure": "a calculated one from the Open Quantum Materials Database"}, "values": {"refractive_index_at_long_wavelengths": 2.22, "electronic_permittivity": 4.92, "refractive_index_at_589_nm": 2.32, "birefringence_at_long_wavelengths": 0.002, "birefringence_at_589_nm": 0.003, "abbe_number": 16, "onset_of_direct_absorption_at_1_per_μm_eV": 3.86, "onset_above_band_gap_eV": 0.9, "onset_of_direct_absorption_at_10_per_μm_eV": 3.96, "direct_absorption_at_589_nm_per_μm": 0, "efficiency_of_an_ideal_solar_cell_0.5_μm_thick_by_direct_absorption_percent": 0.1}, "ground_state": {"method": "r²SCAN+rVV10", "program": "dft", "energy_above_hull_meV_per_atom": 9, "magnetic_order": "none"}, "notes_on_the_results": {"notes": ["Every transition is moved up by 0.56 eV, which makes the least direct gap 3.86 eV, as in HSE06. The band gap in HSE06 is 2.97 eV, and without phonons nothing is absorbed between the two.", "The transition across r²SCAN+rVV10's least direct gap, at M, is allowed: its Kane energy 2|p|²/m is 4.60 eV, as a mean over polarisations (4.4 across c and 4.9 along c). That is summed over the 2 transitions within about 0.03 eV of the lowest.", "Up to 11 eV, the mean ε₂, smoothed, has a peak of 7.9 at 6.8 eV.", "Sunlight (AM1.5G) offers 2.1 mA/cm² above the band gap of 2.97 eV, of which a film 500 nm thick on a mirror, with no reflection at its front, absorbs 0.0 by direct transitions. With only the radiative loss of a perfect absorber with that gap, a film's efficiency would be 0.1%. With so indirect a gap a real film also absorbs with a phonon's help, as silicon does, and could be far more efficient.", "Spin–orbit coupling, which is left out, narrows the least direct gap by 0.12 eV, and may move the onsets by as much."]}, "run_times": {"this_property": ["HSE06 single point with band energies (6 atoms, 81 k-points, bands at 2 k-points): 15 s on 16 vCPUs (AMD EPYC).", "r²SCAN+rVV10 single point with independent-particle optics, 2 runs (6 atoms, 144 k-points): 15 s (1 k-point for the optics, 29 empty bands) and 92 s (45 empty bands) on 4 vCPUs (AMD EPYC).", "Together these used 11 vCPU-minutes."]}}